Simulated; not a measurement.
{"step": "acac* + O* → CH3C(O)CHC(CH2)O* + OH*", "abbreviations": {"acac": "acetylacetonate, C5H7O2"}, "face": "Co(0001)", "about": "Part of a network of reactions for the thermal atomic layer deposition of Co on itself. The slab was cut from the crystal at rev-vdW-DF2's lattice (a = 2.478, c = 4.003 Å), and is 6.0 Å thick, with its lowest 50% of atoms held. It's a magnet in rev-vdW-DF2, with up to 1.7 μB on an atom, and the learned potentials that proposed its structures take no spin. In rev-vdW-DF2's tests of this slab with Cl, CO and an adatom, a finer k-mesh than the energies' moved an energy of adsorption by up to 0.02 eV (1.2%), a wider cell (where the site was the same) by 0.01 eV (0.7%), and more held layers by 0.02 eV (0.9%), where the percentages are of those energies' mean size. r²SCAN+rVV10 makes the clean slab a stronger magnet than rev-vdW-DF2 does (1.80 μB an atom against 1.67), and can stand apart on it: counted from CH₄ and H₂, it puts a C atom 0.67 eV higher, against at most 0.13 on the pure metals without spin.", "method": "Plane-wave PAW DFT in our DFT code. rev-vdW-DF2 made the structures and vibrations, from starts that learned potentials proposed, and r²SCAN+rVV10, optB88-vdW and RPBE are single points on those structures. optB88-vdW is close kin to rev-vdW-DF2, so their agreement shows little, and RPBE has no dispersion, so it binds large fragments too weakly. A star marks what is adsorbed. Each fragment is alone in its cell on a clean face, where a film that grows is crowded and rough. Energies are electronic, with no zero-point energy unless they say so. The slab is Co64, with its lowest 32 atoms held, in a cell of 0.85 nm² by 22.5 Å, with a dipole correction. Its k-mesh is 2×2 shifted for structures and 3×3 shifted for energies, which are extrapolated from a Gaussian smearing of 0.2 eV. Each energy had a search for lower electronic states. rev-vdW-DF2's also tested for a magnet, and the other methods have spin only where it found one. Wavenumbers are with the slab held still, so by the reduced mass the stretch of a bond to one of its atoms is too low, by up to about half where that atom is much the lighter. Reactants and products are each at their lowest found, and apart, from runs that aren't among those timed here. Atoms count as bonded within 1.22 times the sum of their covalent radii plus 0.1 Å, and hollows of different stacking aren't told apart.", "search": "The learned potential PET-MAD began 18 scans and 40 guesses with the bonds half made, and refined the lowest, which it also tried at 24 other places. Another learned potential climbed from 32 copies of the lowest tops. DFT tried 4 of the lowest paths, and a lower one may exist. Moves between sites and conformers are taken to be faster than the step. One calculator jumped between all these structures, which is the likely cause of any warning on its trajectory's energy.", "known_errors": ["Against 15 barriers of small molecules on Ru, Rh, Ir and NiAl, derived from measurements (three are those of functionals that match molecular beams, one of them RPBE), the mean absolute error was 0.41 eV (46% of the mean size) in rev-vdW-DF2, 0.50 (55%) in r²SCAN+rVV10, 0.35 (39%) in optB88-vdW and 0.16 (18%) in RPBE. On average rev-vdW-DF2 put the 7 from the gas 0.56 eV (77%) too low, the 5 splittings on the surface 0.29 eV (31%) too low and the 3 recombinations 0.28 eV (22%) too high. In rev-vdW-DF2, 29 differences between them of over 0.2 eV (0.87 on average) were 58% off, and 86% had the right sign. So rev-vdW-DF2 missed our pass mark (0.2 eV and 25%, with differences under 50% off and 85% right in sign). RPBE met it. Trends between faces are barely tested. No measured case had a halogen, a precursor or a large ligand, or was on Mo or a silicide.", "A random 162 steps were searched again on PET-MAD alone, about three times as hard and from another seed. In rev-vdW-DF2 its top was over 0.1 eV lower (about 14% of a typical barrier) in 24, and that much higher in 11. Only 10 of the lower ones were converged saddles that lead to the products, and those were at most 0.5 eV lower.", "As a test of the program alone, VASP made r²SCAN+rVV10 single points on the same structures for 1099 steps of smaller fragments without spin. Its barriers differed from our DFT code's by a mean 0.004 eV (0.6% of their mean size), and by at most 0.03."], "outcome": "The top is a saddle that was converged on DFT's forces, with a negative curvature along its mode. DFT relaxations from its two sides gave the structures before and after it. Those could stop at 0.05 eV/Å, so either may be a shelf and no true minimum.", "top_above_the_reactants_eV": {"rev-vdW-DF2": 1.08, "r²SCAN+rVV10": 1.05, "optB88-vdW": 1.1, "RPBE": 1.11, "range": "0.06 eV, 6% of their mean size (0.05 eV without RPBE)"}, "reaction_energy_eV": {"rev-vdW-DF2": 0.19, "r²SCAN+rVV10": 0.07, "optB88-vdW": 0.29, "RPBE": 0.4, "range": "0.33 eV, 139% of their mean size (0.22 eV without RPBE)", "signs": "agree"}, "rates": {"about": "By transition-state theory, at kT/h over the highest in free energy of the top and the two sides, with no tunnelling, diffusion or count of equivalent paths. Where two fragments meet, a constant is per site, and is to be multiplied by both coverages. The adsorbate's atoms vibrate harmonically on a rigid slab, with imaginary modes and those under 50 cm⁻¹ raised to that, which understates the entropy of what is loosely bound.", "°C": [200, 300, 400], "forward": {"rev-vdW-DF2_zero_point_change_to_the_top_eV": -0.15, "rev-vdW-DF2_prefactor_over_the_top_at_300_°C_per_s": "8.5e+12", "log10_rate_constant_per_s": {"rev-vdW-DF2": [3.0, 4.8, 6.1], "r²SCAN+rVV10": [3.3, 5.0, 6.2], "optB88-vdW": [2.8, 4.6, 5.9], "RPBE": [2.6, 4.5, 5.8], "range": [0.7, 0.5, 0.4], "range_without_RPBE": [0.5, 0.4, 0.3]}}, "backward": {"rev-vdW-DF2_zero_point_change_to_the_top_eV": -0.1, "rev-vdW-DF2_prefactor_over_the_top_at_300_°C_per_s": "7.7e+12", "log10_rate_constant_per_s": {"rev-vdW-DF2": [4.5, 6.0, 7.0], "r²SCAN+rVV10": [3.4, 5.1, 6.3], "optB88-vdW": [5.3, 6.6, 7.6], "RPBE": [6.3, 7.5, 8.3], "range": [2.9, 2.4, 2.0], "range_without_RPBE": [1.9, 1.5, 1.3]}}}, "in_rev-vdW-DF2": {"apart": {"acac*": "C to 1 Co (×2); O to 2 Co (×2); C to 2 Co", "O*": "O to 3 Co", "CH3C(O)CHC(CH2)O*": "C to 2 Co; C to 1 Co (×3); O to 2 Co (×2)", "OH*": "O to 3 Co"}, "along_the_path": {"before": {"eV_against_the_top_on_the_structures_mesh": -0.91, "parting_C10–H12_Å": 1.1, "forming_H12–O15_Å": 2.67, "bonded": "C to 1 Co (×2); O to 2 Co (×2); C to 2 Co; O to 3 Co"}, "top": {"eV_against_the_top_on_the_structures_mesh": 0.0, "parting_C10–H12_Å": 1.5, "forming_H12–O15_Å": 1.15, "bonded": "C to 1 Co (×3); O to 2 Co (×2); O to 3 Co"}, "after": {"eV_against_the_top_on_the_structures_mesh": -0.08, "parting_C10–H12_Å": 2.0, "forming_H12–O15_Å": 1.0, "bonded": "C to 1 Co (×2); O to 2 Co (×2); O to 3 Co"}}, "at_the_top": {"bonds_to_the_slab_Å": {"C5–Co(s)": [2.03], "O6–Co(s)": [1.98, 2.11], "C7–Co(s)": [2.17], "C9–Co(s)": [2.33], "O14–Co(s)": [2.03, 2.06], "O15–Co(s)": [1.93, 1.93, 2.02]}, "own_bonds_Å": {"C1–C5": 1.51, "C5–O6": 1.36, "C5–C7": 1.46, "C7–C9": 1.48, "C9–C10": 1.41, "C9–O14": 1.34, "H12–O15": 1.15}, "bader_charge_e": -1.85, "bader_charges_e": {"C1": 0.03, "C5": 0.49, "O6": -1.05, "C7": -0.18, "C9": 0.55, "C10": -0.15, "O14": -1.1, "O15": -1.06}, "work_function_eV": {"clean": 5.21, "with_it": 4.33}, "d_band_centre_of_the_bonded_atoms_when_clean_eV": -1.39, "moment_of_the_cell_μB": {"clean": 106.89, "with_it": 106.66}, "largest_move_of_a_slab_atom_Å": 0.22, "wavenumbers_cm-1": "1028i 82 103 130 181 197 221 226 240 260 307 333 373 396 415 484 507 535 588 605 643 816 874 899 912 959 976 993 1123 1135 1196 1218 1247 1301 1346 1378 1402 1421 1488 2902 2954 3018 3021 3032 3111", "structure_Å": "C1 0.00 0.00 2.91; H2 0.28 -0.34 3.92; H3 -0.93 0.58 2.98; H4 0.81 0.65 2.54; C5 -0.17 -1.20 2.01; O6 0.98 -1.87 1.71; C7 -1.44 -1.91 2.00; H8 -2.25 -1.36 2.49; C9 -1.52 -3.37 2.24; C10 -2.49 -3.93 3.09; H11 -3.00 -3.26 3.78; H12 -3.62 -4.31 2.18; H13 -2.28 -4.94 3.45; O14 -0.61 -4.15 1.65; O15 -4.33 -4.60 1.33; Co(s) -0.85 -1.04 0.11; Co(s) 1.74 -1.09 0.06; Co(s) 0.57 -3.28 0.20; Co(s) -2.01 -3.19 -0.03; Co(s) -0.75 -5.39 0.05; Co(s) -5.72 -5.39 0.09; Co(s) -3.20 -5.42 -0.01; Co(s) -4.48 -3.18 0.02"}}, "run_times": ["a search for a fragment's poses with the learned potential PET-MAD (78 atoms): 1,031 s on 16 vCPUs (Intel Xeon).", "a search for a step's saddles with the learned potential PET-MAD (79 atoms): 2,416 s on 16 vCPUs (Intel Xeon).", "rev-vdW-DF2 search for a saddle and its ends in our DFT code, with the learned potential PET-MAD choosing the steps, 2 runs (79 atoms): 528 to 2,781 s each on 16 vCPUs (AMD EPYC).", "rev-vdW-DF2 relaxation of a slab in our DFT code (64 atoms): 82 s on 16 vCPUs (Intel Xeon).", "rev-vdW-DF2 single point on a slab in our DFT code, with a search for lower electronic states, 3 runs (64 to 79 atoms): 138 to 294 s each on 16 vCPUs (AMD EPYC, Intel Xeon).", "r²SCAN+rVV10 single point on a slab in our DFT code, with a search for lower electronic states, 2 runs (64 to 79 atoms): 241 to 523 s each on 16 vCPUs (AMD EPYC, Intel Xeon).", "optB88-vdW single point on a slab in our DFT code, with a search for lower electronic states, 2 runs (64 to 79 atoms): 277 to 354 s each on 16 vCPUs (Intel Xeon).", "RPBE single point on a slab in our DFT code, with a search for lower electronic states, 2 runs (64 to 79 atoms): 124 to 180 s each on 16 vCPUs (AMD EPYC, Intel Xeon).", "searches for saddles and their ends with a learned potential, and not DFT (79 atoms): 19 s on one shared H100.", "rev-vdW-DF2 force constants of an adsorbate by finite differences in our DFT code, 3 runs (79 atoms): 660 to 1,080 s each on 16 vCPUs (AMD EPYC, Intel Xeon)."]}